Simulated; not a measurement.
{"formula": "CaPt3O6", "space_group": "Cmmm", "property": "point defect", "of": {"defect": "C on O's site", "site": ["O", "8p", 0.2059, 0.3699, 0]}, "method": {"name": "r²SCAN supercell at one k-point, searched from several starting structures in PBEsol, corrected for its size, and set against HSE06's band edges", "program": "VASP 6.6.1, with our DFT code for the band edges and the permittivity, and pydefect 0.10.1 for the correction", "known_error": "Twenty-four acceptors' levels were 0.26 eV from measured ones on average, and mostly too deep; formation energies were 0.5 eV off for Schottky and Frenkel pairs, nearly all in halides, and a like calculation of neutral oxygen vacancies was 0.8 eV off."}, "notes": ["O₂ is taken as no richer than at 1000 K and 1 bar, and all else is at 0 K.", "Only the nearest neighbours are listed, so longer bonds may be left out."], "caution": "Some of these results are doubtful; see the notes after them.", "values": {"host_band_gap_eV": 1.11, "stable_charges": [0], "further_charges_may_be_stable": true, "transition_levels": [], "formation_energy_with_fermi_level_at_valence_band_top_eV": {"0": 4.76}, "formation_energy_with_fermi_level_in_mid_gap_eV": 4.76, "growth_for_these_energies": {"favours_the_defect": "most", "chemical_potentials_from_elements_at_0_K_eV": {"C": -3.05, "O": -1.1}, "in_equilibrium_with": ["O₂ gas at 1000 K and 1 bar", "elemental Pt", "solid CaCO₃ from the Materials Project"]}}, "structure": {"cell": {"a": 7.228, "b": 10.181, "c": 3.228}, "sites": [["Ca", "2a", 0, 0, 0], ["Pt", "2b", 0.5, 0, 0], ["Pt", "4f", 0.25, 0.25, 0.5], ["O", "4j", 0, 0.1625, 0.5], ["O", "8p", 0.2059, 0.3699, 0]], "relaxed_in": "r²SCAN", "starting_structure": "a calculated one, made by putting other elements into a structure from the Materials Project or the Crystallography Open Database and relaxing it with the learned potential PET-OMat"}, "ground_state": {"method": "r²SCAN", "program": "our DFT code", "energy_above_hull_meV_per_atom": 0, "magnetic_order": "none"}, "notes_on_the_results": {"notes": ["Charges from 0 to −2 were calculated, in a supercell of 80 atoms whose images lie 9.7 Å apart. There, at one mean-value k-point, away from Γ, VASP relaxed nine defect structures with PBEsol, and then, with r²SCAN, the best at each charge that the defect held. A relaxation stops, often at its first step in the second functional, once it is predicted to gain under 4 meV more in the first or 8 meV in the second, and that gain is counted. One that runs out of steps may have up to 50 meV left. The size correction (after Kumagai and Oba) uses a static permittivity of 11.8 to 18.0 by axis, from our DFT code's perturbation theory with r²SCAN. That functional gives this crystal a direct gap of only 0.31 eV, so the permittivity is a rough one, from a coarse k-mesh that avoids the points of high symmetry. Of two sites it is on the one that is lowest at a charge of −2, by 2.23 eV in PBEsol. Its other charges were started only there, and on another site its levels may differ.", "Aligned by the mean electrostatic potential, HSE06's valence-band top lies 0.46 eV below r²SCAN's, and its conduction-band bottom 0.39 eV above r²SCAN's, whose gap is 0.26 eV with the supercell's settings. These values leave out spin–orbit coupling, which narrows the ground state's gap by 0.04 eV. Unless it is said below, a deep level stays put while those edges move, so its depth changes by that edge's shift.", "The defect is neutral at every Fermi level, with no level in the gap.", "At a charge of 0, it has 3 Pt at 1.85 to 1.94 Å, where O had 3 Pt at 1.99 to 2.05 Å, and lies 0.3 Å off the site.", "No run was made at a positive charge, since the search stops where PBEsol shows no level of the defect's own for more holes, so such a state isn't ruled out.", "The remaining notes are on the crystal's structure and ground state.", "In r²SCAN, a gap as narrow as this crystal's is often half the real one, or less."]}, "run_times": {"this_property": ["Our DFT code, r²SCAN single point (10 atoms, 105 k-points): 3 s on 4 vCPUs (Intel Xeon 6975P-C).", "Our DFT code, HSE06 single point with band energies (10 atoms, 150 k-points, bands at 4 k-points): 66 s on 16 vCPUs (AMD EPYC).", "Our DFT code, r²SCAN single point with band energies (10 atoms, 150 k-points, bands at 4 k-points): 8 s on 4 vCPUs (AMD EPYC).", "Our DFT code, r²SCAN DFPT permittivity and Born charges with their ground state (10 atoms, 105 k-points): 1.8 min on 16 vCPUs (AMD EPYC).", "Our DFT code, r²SCAN DFPT Γ-point phonons with their ground state (10 atoms, 105 k-points): 8.4 min on 16 vCPUs (AMD EPYC).", "pydefect, finite-size charge corrections, 6 runs: 2 to 3 s each on 4 vCPUs, summing to 15 s.", "Its runs, timed or not, include those on the perfect crystal, and any on an element, but not those behind its hull of competing phases."]}}